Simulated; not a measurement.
{"film": "amorphous In–Sn–Zn oxide (In:Sn:Zn = 3:1:2)", "defect": "an oxygen vacancy", "series": "Oxygen vacancies in amorphous In–Sn–Zn oxide (In:Sn:Zn = 3:1:2), from site to site", "method": "Plane-wave PAW DFT in our DFT code, at the one k-point (¼, ¼, ¼) and at the film's own fixed lattice. r²SCAN found the structures, with the middle of a smooth cutoff at 330 eV in the searches and then at 540 eV. HSE06, DD-PBE0 and HISS are single points at those structures, at 510 eV. DD-PBE0 has 1/ε∞ = 0.251 of exact exchange, by the film's calculated ε∞, and HISS is a double range-separated hybrid. An even number of electrons was relaxed without spin, and then tested for a lower magnetic state in r²SCAN, but in the hybrids only at saddles with a narrow gap. \"HSE06, relaxed\" is no single point, but has each structure converged again in HSE06. At each charge DFT relaxed starting structures about the site, and for a full shell that stayed there a learned potential proposed more. The lowest form at the site was taken, which needn't be the lowest in the cell. Where hops were searched, it then settled, step by step, into any lower minimum that it reaches with its electrons kept, either over less than 0.2 eV or, if that minimum is no hop away, by a way no higher than its lowest hop. Values are for the settled form unless they say otherwise. A vacancy lies at that O site of the perfect film which is left over when all O are matched to those by the least movement, so it can move while trapped electrons stay on some of the same metals. An ionised one often settles at another site, and its main level then includes that move. Annealing, which wasn't done, would let an ionised one find lower sites and the glass close up further about it, and so raise its levels. Where no other start held two electrons, some moved metals or an O by 1 to 3 Å to make room for them, and how fast such a form arises is unknown. A formation energy has the Fermi level at the conduction edge, counts O from ½O₂ and H from ½H₂ at rest, and has Kumagai and Oba's correction for a charge's images. A level (q/q′) is the Fermi level at which those charges tie. Levels are counted from the same method's conduction edge in the perfect cell, with its atoms at rest, so a negative one is in the gap and a positive one in the band. That edge is at Γ, from a 2×2×2 mesh. Electrons that spread over more than a quarter of the atoms are the band's, and give no value. Atoms' shares and charges, lengths and harmonic wavenumbers are r²SCAN's. A free energy adds the ideal gas and three modes for each atom that comes or goes, and no other change in the film's vibrations or edges. To see whether the glass itself had relaxed, each full shell's form was undone, with any missing O put back in the best of up to 25 holes. A form one hop away wasn't, and may include such a gain. It's the end of one of the lowest few hops, and others may end lower. A metal counts as bonded to O and to H within 2.65 and 2.45 Å for In, 2.6 and 2.35 Å for Sn and 2.5 and 2.25 Å for Zn. A bond to O is broken or made if it passes that by 0.15 Å on both sides. Coordinates are in Å from the O, the vacant site, the H or the middle of two H.", "film's_making": "The film is modelled by 6 cubic and periodic cells of 145 atoms, with no surface and no hydrogen of their own. They're fully oxidised (In at +3, Sn at +4, Zn at +2), so no cation dopes them, and they have no carriers. A learned potential cooled each from a melt, at 30 K/ps from 1,900 to 700 K, at no pressure. Its cations began mixed at random, and cells so small can't show whether they would separate. r²SCAN relaxed the cells to zero pressure, though a cube keeps a shear stress, mostly of 1 to 2 GPa, and aged them: it put a vacancy (neutral, and +2) or a proton at each O, or a hydride beside each metal atom, relaxed, undid that and relaxed again, and kept forms that were over 0.04 eV lower with no O–O or metal–metal bond. A wider search can still find lower ones. A sputtered or ALD film isn't made so, and its structure may differ.", "known_errors": "A random sample of defects was repeated, across some tens of amorphous oxides of In or Sn with various other cations. At the same structures, 34 r²SCAN levels differed in VASP by 0.03 eV, and 70 formation energies by 0.05 (root mean squares; 2 and 4% of the gap). From each method's conduction edge, 136 levels lay on average 0.53 eV higher in r²SCAN than in the RPA with G₀W₀'s edge, and 0.38 higher in HSE06 (20 and 14% of G₀W₀'s gap). DD-PBE0's and HISS's differed from the RPA's by 2 and 4% of it (root mean squares), though their gaps are 19 and 23% wider. None of those was a one-electron level, or that of a hydroxyl's own search. The following tests are of the same methods in amorphous In–Ga–Zn oxides, and not in this film. At 34 sites r²SCAN's search was repeated with twice the effort and another seed. Of their 60 forms, 49 kept their energy within 0.05 eV. Seven came out lower, by up to 0.4 eV (about 30% of r²SCAN's gap), and four higher, by up to 0.75. Forms in five compositions were relaxed again in cells eight times as large, in r²SCAN at the lower cutoff and with no new search. Some bare vacancies then gave their electrons to the band, and fell by 0.4 to 1.5 eV (30% of r²SCAN's gap or more), so the small cell can hold forms that a film wouldn't. They were all three neutral ones whose filled level lay within 0.3 eV of the conduction edge, three of 13 from there to 0.7, and seven of nine at +1 within 0.6, but none of 13 deeper forms. With electrons kept at the defect, 39 levels moved by 0.05 eV (root mean square; 4% of that gap), and 81 formation energies by 0.06, but 20 others, in which more than five atoms move over 0.5 Å, by 0.18 (15%). Where the ionised vacancy barely stays at its site, how far it settles depends on the search. ", "lab_check": "Nothing that this method gives for defects in this film has been checked against measurements. Against six measured amorphous oxides with Sn or Mg, HSE06's gaps were on average 31% too narrow, and HISS's and DD-PBE0's 12 and 15% off (root mean squares). What follows is of the same method in oxides of In, Ga and Zn alone. We found no measured thermodynamic level or formation energy of this defect in an amorphous film, so those and their trends with composition are unchecked. In crystalline ZnO, each method makes the vacancy deep, with no stable +1 charge, as is observed. Its filled level's depth there was 32% (1.0 eV) less than its absorption peak's energy in HSE06, which misses our bar of 0.8 eV, and 9 to 11% less in DD-PBE0 and HISS. With no bar set, 53 neutral vacancies' filled levels in amorphous InGaZnO₄ were compared with the mean optical depths of states in two sorts of transistor, which were put down to vacancies only by comparison with DFT. On average HSE06's were 17 and 31% too shallow, DD-PBE0's 36 and 13% too deep, and HISS's within 15%. HSE06's gap of amorphous InGaZnO₄ is 21% under measured ones, and DD-PBE0's and HISS's are 8 to 9% over.", "cell": {"atoms": "In30 Sn10 Zn20 O85", "side_Å": 12.29, "film's_density_g/cm³": 6.55}, "site": "cell 2, site 82 (In2Zn), an O that was chosen at random, apart from its cell's others", "that_O_in_the_perfect_film": {"its_metals_(and_how_many_O_each_has)": "Zn at 1.95 Å (4 O), In at 2.05 Å (5 O), In at 2.16 Å (6 O)", "Bader_charge_e": -1.26, "electron's_potential_energy_over_the_mean_at_O_eV": 0.16, "atoms_within_3.5_Å_xyz": "O 0.00 0.00 0.00; Zn -1.05 -1.51 0.64; In 0.98 -0.64 -1.68; In -0.22 2.14 0.27; O 2.10 1.92 0.72; O 2.91 -0.51 -0.72; O -1.67 1.19 -2.28; O -1.31 1.74 2.16; In 2.91 0.09 1.32; O -2.91 -0.98 0.89; O -1.16 -1.23 2.78; O -0.62 -1.36 -3.03; O -1.06 -3.19 -0.73; O 1.68 -0.14 3.01"}, "cell's_gap_eV": {"r²SCAN": 1.05, "HSE06": 2.12, "DD-PBE0": 2.82, "HISS": 3.04, "HSE06, relaxed": 2.2}, "calculated_static_permittivity_in_the_correction": 14.7, "charges": [{"charge": "+2", "starting_structures": "30, of which 3 went to another place or bonding", "film's_change": {"furthest_move": "O by 1.65 Å", "move_over_0.5_Å": "9 O and 3 Zn", "bonds_broken": "4 In–O, 1 Sn–O and 4 Zn–O", "bonds_made": "5 In–O and 5 Zn–O"}, "atoms_within_3.5_Å_xyz": "O -0.52 0.94 -1.57; Zn -1.02 -1.19 1.13; O -0.94 0.79 1.54; In 0.68 -0.72 -1.76; In -0.27 2.22 0.09; O 2.55 -0.63 -0.65; O 2.00 1.86 0.66; O 0.41 -2.41 1.48; O -2.87 -1.07 0.90; In 2.96 0.11 1.32; O 0.78 -2.79 -1.62", "formation_energy_eV": {"r²SCAN": 2.2, "HSE06": 2.28, "DD-PBE0": 2.92, "HISS": 3.25, "HSE06, relaxed": 2.37}, "of_which_the_images'_correction_in_r²SCAN_eV": 0.34, "a_lower_form_one_hop_away": {"hop": "the vacancy moves", "barrier_in_r²SCAN_eV": 0.69, "formation_energy_eV": {"r²SCAN": 2.04, "HSE06": 2.1, "DD-PBE0": 2.74, "HISS": 3.14, "HSE06, relaxed": 2.15}}}, {"charge": "+1", "starting_structures": "5, of which 2 gave electrons to the conduction band", "trapped_electrons": {"of_the_highest_filled_level": "In with 4 O has 31% (and gains 0.43 e), In with 5 O has 4% (and gains 0.10 e)", "closest_of_those_metals": "In–In at 3.59 Å, against 3.60 in the perfect film"}, "film's_change": {"furthest_move": "O by 1.08 Å", "move_over_0.5_Å": "4 O and 1 Zn", "bonds_broken": "2 In–O", "bonds_made": "2 Zn–O"}, "trapped_electrons'_Kohn–Sham_level_eV": {"r²SCAN": -0.27, "HSE06": -0.69, "DD-PBE0": -1.34, "HISS": -1.17, "HSE06, relaxed": -0.71}, "formation_energy_eV": {"r²SCAN": 2.76, "HSE06": 2.76, "DD-PBE0": 3.09, "HISS": 3.55, "HSE06, relaxed": 2.78}, "of_which_the_images'_correction_in_r²SCAN_eV": 0.08}, {"charge": "0", "starting_structures": "31", "trapped_electrons": {"of_the_highest_filled_level": "In with 4 O has 25% (and gains 0.76 e), Zn with 3 O has 9% (and gains 0.18 e)", "closest_of_those_metals": "In–Zn at 2.88 Å, against 3.20 in the perfect film"}, "film's_change": {"furthest_move": "O by 1.20 Å", "move_over_0.5_Å": "4 O", "bonds_broken": "2 In–O and 1 Zn–O", "bonds_made": "1 In–O and 2 Zn–O"}, "atoms_within_3.5_Å_xyz": "Zn -0.88 -1.18 0.78; In 0.77 -0.59 -1.50; O -0.96 0.80 1.51; In -0.18 2.19 0.12; O 2.08 1.91 0.70; O 0.44 -2.44 1.54; O 2.89 -0.51 -0.68; O -1.63 1.21 -2.27; O -2.81 -1.11 0.87; In 3.03 0.12 1.31; O -0.64 -1.37 -3.11; O 1.80 0.00 2.99", "trapped_electrons'_Kohn–Sham_level_eV": {"r²SCAN": -0.25, "HSE06": -0.7, "DD-PBE0": -1.34, "HISS": -1.1, "HSE06, relaxed": -0.8}, "formation_energy_eV": {"r²SCAN": 2.85, "HSE06": 2.68, "DD-PBE0": 2.7, "HISS": 3.22, "HSE06, relaxed": 2.68}}], "level_(+2/0)_from_the_conduction_edge_eV": {"r²SCAN": 0.32, "HSE06": 0.2, "DD-PBE0": -0.11, "HISS": -0.02, "HSE06, relaxed": 0.15}, "that_level_with_the_lower_forms_one_hop_away_eV": {"r²SCAN": 0.41, "HSE06": 0.29, "DD-PBE0": -0.02, "HISS": 0.04, "HSE06, relaxed": 0.26}, "stable_charge_at_the_conduction_edge,_before_any_hop": {"r²SCAN": "+2", "HSE06": "+2", "DD-PBE0": "0", "HISS": "0", "HSE06, relaxed": "+2"}, "those_methods_agree_on_it": false, "levels_with_every_charge_at_the_chosen_site_eV": {"(+2/+1)": {"r²SCAN": 0.55, "HSE06": 0.47, "DD-PBE0": 0.17, "HISS": 0.29, "HSE06, relaxed": 0.41}, "(+1/0)": {"r²SCAN": 0.1, "HSE06": -0.08, "DD-PBE0": -0.39, "HISS": -0.33, "HSE06, relaxed": -0.1}}, "correlation_energy_U_there,_the_second_electron's_level_less_the_first's_eV": {"r²SCAN": -0.46, "HSE06": -0.55, "DD-PBE0": -0.56, "HISS": -0.62, "HSE06, relaxed": -0.51}, "notes": ["At charge +2, the film doesn't go back once the defect is undone, but in r²SCAN stays 0.66 eV over where it began.", "At charge +1, in r²SCAN, the highest filled level lies over the conduction edge or within 0.6 eV of it, so in a larger cell the band may take its electrons.", "At charge 0, in r²SCAN, the highest filled level lies over the conduction edge or within 0.3 eV of it, so in a larger cell the band may take its electrons.", "In HISS, the other charge is the stable one after that hop."], "note_on_the_runs": "A run of rough relaxations has up to four, with the time of all and the steps of the longest.", "run_times": ["rough r²SCAN relaxations of a search, in our DFT code, 44 runs (144 to 145 atoms): 51 to 1,936 s each on 4 vCPUs (AMD EPYC, Intel Xeon).", "relaxations with a learned potential, and not DFT, 2 runs (144 atoms): 5 to 6 s each on one shared H100.", "r²SCAN relaxation and single point, in our DFT code, 6 runs (144 to 145 atoms): 186 to 482 s each on 8 vCPUs (AMD EPYC, Intel Xeon).", "single points in HSE06, DD-PBE0, HISS, with the search for lower states, in our DFT code, 4 runs (144 to 145 atoms): 38 to 85 s each on one H100.", "HSE06 relaxation and single point, in our DFT code, 4 runs (144 to 145 atoms): 21 to 45 s each on one H100.", "the molecule O₂ in each method, in our DFT code (2 atoms): 559 s on 8 vCPUs (Intel Xeon).", "r²SCAN force constants by finite differences, in our DFT code (145 atoms): 190 s on 8 vCPUs (AMD EPYC).", "single points in r²SCAN, HSE06, DD-PBE0, HISS, with the search for lower states, in our DFT code (145 atoms): 120 s on one H100.", "single points in HSE06, with the search for lower states, in our DFT code (145 atoms): 35 s on one H100."]}